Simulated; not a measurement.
{"formula": "CaIrZnGe", "space_group": "R3m", "property": "Mössbauer parameters", "of": {"nucleus": "193Ir"}, "method": {"name": "r²SCAN", "program": "dft", "known_error": "These runs use's own PAW data, which differ from the ground state's."}, "notes": ["Spin–orbit coupling is left out, which can move the gradients at and beside Ir. In our tests it moved some heavy elements' by next to nothing, and Bi's in Bi₂Se₃ by over half."], "structure": {"cell": {"a": 4.248, "c": 15.502}, "sites": [["Ca", "3a", 0, 0, 0], ["Ir", "3a", 0, 0, 0.1913], ["Zn", "3a", 0, 0, 0.8001], ["Ge", "3a", 0, 0, 0.5453]], "relaxed_in": "r²SCAN", "starting_structure": "a calculated one from the Alexandria database"}, "values": {"sites": {"Ir": {"isomer_shift_mm_per_s": 0.53, "quadrupole_splitting_mm_per_s": 3.27, "Vzz_1e21_V_per_m2": 21.2, "asymmetry": 0, "Vzz_axis": "along c"}}}, "ground_state": {"method": "r²SCAN", "program": "dft", "energy_above_hull_meV_per_atom": 114, "magnetic_order": "none"}, "notes_on_the_results": {"notes": ["The parameters are for atoms at rest. Velocities are for the γ ray of 73 keV. The splitting has the sign of eQVzz, for the ground level's tabulated quadrupole moment Q of +751 mb (Stone, IAEA, INDC(NDS)-0833, 2021).", "By Löwdin's projections in the DFT code, Ir's d orbitals hold 8.32 electrons, and dxy + dx²−y² − (dxz + dyz)/2 − dz² is −0.13, with z along the axis of Vzz. These counts move charge from anions to cations, so they compare only between sites with like neighbours, and to about 0.03 electron. A positive imbalance makes Vzz more positive, but uneven p orbitals, which aren't counted, often outweigh it.", "The isomer shift is against Ir metal, from the density at the nucleus by a straight line that is fitted to the measured shifts of 7 sites. So few sites make the known error itself unsure, and five of them are complex ions, which we calculated in salts of our own choice."]}, "run_times": {"this_property": ["r²SCAN single point with electric field gradients (4 atoms, 16,000 k-points): 2.1 min on 4 vCPUs (Intel Xeon).", "r²SCAN single point with electric field gradients on a coarser k-mesh as a check (4 atoms, 5,292 k-points): 71 s on 4 vCPUs (Intel Xeon).", "r²SCAN single point (4 atoms, 2,560 k-points): 22 s on 4 vCPUs (AMD EPYC).", "Together these used 15 vCPU-minutes."]}}